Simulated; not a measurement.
{"fragment": "SiOH", "formula": "SiHO", "face": "W(110)", "about": "Part of a network of reactions for the thermal atomic layer deposition of W on itself. The slab was cut from the crystal at rev-vdW-DF2's lattice (a = 3.172 Å), and is 6.7 Å thick, with its lowest 50% of atoms held. In rev-vdW-DF2's tests of this slab with Cl, CO and an adatom, a finer k-mesh than the energies' moved an energy of adsorption by up to 0.04 eV (2.1%), a wider cell (where the site was the same) by 0.010 eV (0.5%), and more held layers by 0.02 eV (0.8%), where the percentages are of those energies' mean size.", "method": "Plane-wave PAW DFT. rev-vdW-DF2 made the structures and vibrations, from starts that learned potentials proposed, and r²SCAN+rVV10, optB88-vdW and RPBE are single points on those structures. optB88-vdW is close kin to rev-vdW-DF2, so their agreement shows little, and RPBE has no dispersion, so it binds large fragments too weakly. A star marks what is adsorbed. Each fragment is alone in its cell on a clean face, where a film that grows is crowded and rough. Energies are electronic, with no zero-point energy unless they say so. The slab is W64, with its lowest 32 atoms held, in a cell of 1.14 nm² by 22.5 Å, with a dipole correction. Its k-mesh is 3×3 for structures and 3×3 for energies, which are extrapolated from a Gaussian smearing of 0.2 eV. Each energy had a search for lower electronic states. rev-vdW-DF2's also tested for a magnet, and the other methods have spin only where it found one. Free molecules and solids were relaxed in rev-vdW-DF2 too, in cells and meshes of their own, and each method has one cutoff for them and the slab. Atoms count as bonded within 1.22 times the sum of their covalent radii plus 0.1 Å, and hollows of different stacking aren't told apart. Wavenumbers are with the slab held still, so by the reduced mass the stretch of a bond to one of its atoms is too low, by up to about half where that atom is much the lighter.", "search": "The learned potential PET-MAD relaxed 40 starts, which were made by docking it at random sites. It then tried 16 changes to the lowest. Another learned potential relaxed 96 more starts. DFT relaxed 2 of the proposed structures.", "known_errors": ["Against 9 binding energies of H, O and small molecules on Ru, Rh and Ir, derived from measurements, the mean absolute error was 0.33 eV (29% of the mean size) in rev-vdW-DF2, 0.49 (43%) in r²SCAN+rVV10, 0.33 (29%) in optB88-vdW and 0.29 (25%) in RPBE. In rev-vdW-DF2, all of them were too strong. RPBE's error is mostly that of NH₃ and two alkanes, which it binds too weakly or not at all. In rev-vdW-DF2, 7 differences between them of over 0.2 eV (0.61 on average) were 25% off, and 100% had the right sign. So rev-vdW-DF2 missed our pass mark (0.2 eV and 25%, with differences under 50% off and 85% right in sign). Trends between faces are barely tested. No measured case had a halogen, a precursor or a large ligand, or was on Mo or a compound.", "A random 75 early fragments were searched again, about three times as hard and from another seed. In rev-vdW-DF2 that found a state over 0.1 eV lower (3% of a mean formation energy) in 6 of them, by at most 0.8 eV. The larger ones among them had had about 50 to 65 starts on PET-MAD, where later ones have 112."], "formation_energy_eV": {"reaction": "H2O(g) + SiH4(g) → SiOH* + 2.5 H2(g)", "rev-vdW-DF2": -2.44, "r²SCAN+rVV10": -2.7, "optB88-vdW": -2.35, "RPBE": -2.0, "range": "0.70 eV, 30% of their mean size (0.35 eV without RPBE)", "signs": "agree"}, "in_rev-vdW-DF2": {"bonded": "Si to 4 W", "bonds_to_the_slab_Å": {"Si3–W(s)": [2.46, 2.47, 2.81, 2.81]}, "own_bonds_Å": {"O1–H2": 0.97, "O1–Si3": 1.65}, "bader_charge_e": -0.23, "bader_charges_e": {"O1": -1.38, "H2": 0.58, "Si3": 0.57}, "work_function_eV": {"clean": 5.02, "with_it": 4.89}, "d_band_centre_of_the_bonded_atoms_when_clean_eV": 0.0, "largest_move_of_a_slab_atom_Å": 0.09, "wavenumbers_cm-1": "84 112 161 177 260 281 757 882 3700", "poses_and_their_eV_above_it_on_the_structures_mesh": [["Si to 4 W", 0.0], ["O to 1 W; Si to 4 W", 0.54]], "structure_Å": "O1 0.00 0.00 3.46; H2 0.48 0.71 3.92; Si3 0.02 0.03 1.81; W(s) -1.78 1.31 0.08; W(s) -0.94 -1.33 0.00; W(s) 0.99 1.40 0.00; W(s) 1.83 -1.24 0.08"}, "run_times": ["a search for a fragment's poses with the learned potential PET-MAD (67 atoms): 101 s on 16 vCPUs (AMD EPYC).", "relaxations with a learned potential, and not DFT (67 atoms): 14 s on one shared H100.", "rev-vdW-DF2 relaxation of a slab, 3 runs (64 to 67 atoms): 78 to 272 s each on 16 vCPUs (AMD EPYC, Intel Xeon).", "rev-vdW-DF2 single point on a slab, with a search for lower electronic states, 3 runs (64 to 67 atoms): 35 to 337 s each on 16 vCPUs (AMD EPYC).", "r²SCAN+rVV10 single point on a slab, with a search for lower electronic states, 2 runs (64 to 67 atoms): 169 to 196 s each on 16 vCPUs (AMD EPYC, Intel Xeon).", "optB88-vdW single point on a slab, with a search for lower electronic states, 2 runs (64 to 67 atoms): 75 to 323 s each on 16 vCPUs (AMD EPYC, Intel Xeon).", "RPBE single point on a slab, with a search for lower electronic states, 2 runs (64 to 67 atoms): 36 to 75 s each on 16 vCPUs (AMD EPYC).", "rev-vdW-DF2 force constants of an adsorbate by finite differences in the DFT code (67 atoms): 1,026 s on 16 vCPUs (Intel Xeon)."]}